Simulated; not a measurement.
{"formula": "Zr2Fe3Ge", "space_group": "P6_3/mmc", "property": "magnetic moments under pressure", "method": {"name": "r²SCAN, from cells of slightly less and more volume with the shape and atoms relaxed, at 0 K", "program": "dft", "known_error": "In our tests of r²SCAN on three strongly magnetic metals, the net moment's fall with pressure was within 12% of the measured one in two of them, but three times too small in YFe₂, and in 29 crystals whose d ln m/d ln V was 1 or more, another meta-GGA found no magnetic order in half, and typically differed by a factor of two in the rest."}, "notes": ["The remaining notes are on the crystal's structure and ground state.", "r²SCAN puts the magnetic metals Cr, Fe and Co too low in energy beside many of their compounds, so one that has been made can seem unstable, most of all where that element is among its competing phases.", "r²SCAN can give a metal moments that are too large, or that the real one lacks, and can choose the wrong order."], "values": {"log_moment_slope_with_log_volume": 1.71, "hydrostatic_bulk_modulus_GPa": 134}, "structure": {"cell": {"a": 5.016, "c": 8.312}, "sites": [["Zr", "4f", "1/3", "2/3", 0.0646], ["Fe", "6h", 0.8286, 0.6572, 0.25], ["Ge", "2a", 0, 0, 0]], "relaxed_in": "r²SCAN", "starting_structure": "a calculated one from the Materials Project"}, "ground_state": {"method": "r²SCAN", "program": "dft", "energy_above_hull_meV_per_atom": 40, "magnetic_order": "ferrimagnetic"}, "notes_on_the_results": {"notes": ["With 2% less and more volume (steps of 0.02 in ln V), and the shape and atoms relaxed, in the same magnetic order, the pressure changes by +2.83 and −2.54 GPa, which is a bulk modulus of 134 GPa. Each 1% of volume changes a by 0.31% and c by 0.38%.", "The integral of the spin density's size, which is 1.60 μB per atom, changes by −3.42% when squeezed and by +3.43% when stretched, so d ln m/d ln V is 1.71. The net moment changes by −0.077 and +0.096 μB per formula unit."]}, "run_times": {"this_property": ["r²SCAN relaxation in a fixed cell, 5 runs (12 atoms, 600 k-points, spin-polarised): from 15 s (1 step) to 30 s (3 steps) on 16 vCPUs (AMD EPYC), summing to 1.9 min."]}}